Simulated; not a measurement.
{"formula": "La8SiAs3Te4", "space_group": "R-3m", "property": "plasma frequency and Fermi velocity", "method": {"name": "r²SCAN+rVV10", "program": "The DFT code and BoltzTraP2 26.3.1", "known_error": "In our tests on 28 metals, its plasma frequencies missed the measured ones by 13% in the median and were mostly too high, most of all in the magnets Fe and FeSn, at 1.7 and 2.6 times the measured."}, "notes": ["BoltzTraP2 interpolated the bands from 891 irreducible k-points. The sums over the Fermi surface are at 300 K, without spin–orbit coupling. The plasma frequency is Drude's, unscreened. All electrons are taken to have one mean free path λ, which isn't calculated. Correlations that make electrons heavier are left out."], "values": {"plasma_frequency_eV": 3.45, "rms_fermi_velocity_1e5_m_per_s": 6.04, "resistivity_times_mean_free_path_1e-16_ohm_m2": 25.7, "lowest_plasma_frequency_eV": 3.14, "highest_plasma_frequency_eV": 3.59, "resistivity_times_mean_free_path_along_best_axis_1e-16_ohm_m2": 24.0, "resistivity_times_mean_free_path_along_worst_axis_1e-16_ohm_m2": 29.7}, "structure": {"cell": {"a": 8.885, "c": 22.244}, "sites": [["La", "6c", 0, 0, 0.2585], ["La", "18h", 0.1653, 0.8347, 0.0748], ["Si", "3a", 0, 0, 0], ["As", "9e", 0.5, 0, 0], ["Te", "3b", 0, 0, 0.5], ["Te", "9d", 0.5, 0, 0.5]], "relaxed_in": "r²SCAN+rVV10", "starting_structure": "a calculated one from the Alexandria database"}, "ground_state": {"method": "r²SCAN+rVV10", "program": "dft", "energy_above_hull_meV_per_atom": 0, "magnetic_order": "none"}, "notes_on_the_results": {"notes": ["The plasma frequency is 3.59 eV in the ab plane and 3.14 along c, with a root mean square of 3.45. On their own k-mesh, these sums have 0.40 states per eV and atom at the Fermi level.", "The resistivity times λ is 24.0 × 10⁻¹⁶ Ω m² in the ab plane and 29.7 along c, with a harmonic mean of 25.7."]}, "run_times": {"this_property": ["r²SCAN+rVV10 single point with band energies, 9 runs (16 atoms, 98 k-points): from 15 s (bands at 28 k-points) to 2.2 min (bands at 891 k-points) on 16 vCPUs (AMD EPYC), summing to 10 min.", "BoltzTraP2, band interpolation and Boltzmann transport, 5 runs (16 atoms): from 2 s (5 bands, 49 irreducible k-points) to 7 s (5 bands, 891 irreducible k-points) on 4 vCPUs (AMD EPYC), summing to 17 s.", "Together these used 2.8 vCPU-hours."]}}